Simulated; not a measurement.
{"formula": "LiPaBr6", "space_group": "C2/m", "property": "relaxed structure and formation energy", "method": {"name": "r²SCAN+rVV10", "program": "dft", "known_error": "On compounds of Pa to Cm in our tests, with or without rVV10, it missed over 50 measured formation enthalpies by 0.07 to 0.08 eV per atom and 147 volumes by 2.2% on average. Its competing phases and elements may have used any of our builds. Put on one zero, their energies agreed within 0.13 meV per atom in nine of ten, but about one magnetic run in fifty ended in another state."}, "notes": ["The values with spin–orbit coupling rest on a further run, with no atom moved. All the others leave it out. With Pa to Cm we haven't tested the coupling's effect on the formation energy against measurement, and it can differ much between functionals and between programs.", "The hull is built from a list of measured and predicted phases of these elements, in the same method. Most of those were relaxed by a learned potential and then loosely by DFT, which in a few left the potential's cell as it was.", "In our tests the cohesive energies of Th to Cm missed by up to 1 eV per atom.", "A label such as Br1 counts that element's sites, in the structure's order.", "The formation energy is relative to bcc Li, tetragonal Pa and solid Br₂.", "Few compounds of Pa have been made, so a missing competing phase is likelier than usual.", "Protactinium has no stable isotope, so this crystal is radioactive.", "Where empty 5f levels set the gap, that in r²SCAN+rVV10 can be far narrower than a hybrid functional's, and we haven't tested it against measurement.", "With spin–orbit coupling a gap in r²SCAN+rVV10 is usually too narrow, so it needn't be nearer the real one than the gap without."], "structure": {"cell": {"a": 6.762, "b": 11.655, "c": 6.746, "beta": 109.85}, "sites": [["Li", "2a", 0, 0, 0], ["Pa", "2d", 0, 0.5, 0.5], ["Br", "4i", 0.2551, 0, 0.7418], ["Br", "8j", 0.2495, 0.1619, 0.2464]], "relaxed_in": "r²SCAN+rVV10", "before_relaxation": {"source": "a calculated one from the Alexandria database", "space_group": "C2/m", "cell": {"a": 7.014, "b": 13.212, "c": 7.006, "beta": 111.89}, "sites": [["Li", "2a", 0, 0, 0], ["Pa", "2d", 0, 0.5, 0.5], ["Br", "4i", 0.267, 0, 0.7312], ["Br", "8j", 0.2482, 0.1431, 0.2472]]}}, "values": {"formation_energy_eV_per_atom": -1.622, "energy_above_hull_meV_per_atom": 0, "cohesive_energy_eV_per_atom": 3.79, "band_gap_eV": 2.15, "gap_is_direct": true, "least_direct_gap_eV": 2.15, "density_g_per_cm3": 4.76, "volume_Å3_per_atom": 31.25, "magnetic_order": "none", "formation_energy_with_spin_orbit_eV_per_atom": -1.632, "band_gap_with_spin_orbit_eV": 1.97, "least_direct_gap_with_spin_orbit_eV": 1.99, "dimensions_of_bonding": 2, "is_polar": false, "nearest_neighbours_Å": {"Pa–Br": 2.69, "Li–Br": 2.7}, "neighbours": {"Li": "6 Br (4 at 2.70 and 2 at 2.84 Å) [LiBr₆ octahedron]", "Pa": "6 Br (2 at 2.69 and 4 at 2.72 Å) [PaBr₆ octahedron]", "Br1": "1 Pa at 2.69 Å and 1 Li at 2.84 Å", "Br2": "1 Li at 2.70 Å and 1 Pa at 2.72 Å"}, "shortest_distances_of_other_pairs_Å": {"Li–Pa": 3.88}, "lowest_mixture_of_other_formulas": [{"formula": "PaBr5", "space_group": "P2_1/c", "share_of_atoms": 0.75, "formation_energy_eV_per_atom": -1.562, "structure_is_from": "the Materials Project"}, {"formula": "LiBr", "space_group": "Fm-3m", "share_of_atoms": 0.25, "formation_energy_eV_per_atom": -1.736, "structure_is_from": "the Materials Project"}], "energy_above_that_mixture_meV_per_atom": -17}, "notes_on_the_results": {"notes": ["DFT reaches this structure both by itself and after a learned potential has taken the relaxation's first steps. No distortion of lower symmetry was looked for, except any that an order of spins or orbitals brings, so the crystal may be unstable against one.", "Through its 6 Br, Li shares edges with 2 Pa, and corners with 2 Pa. Through its 6 Br, Pa shares edges with 2 Li, and corners with 2 Li.", "The strongest bonds, judged by their lengths, form layers, and the shortest contact between those is Br–Br at 3.91 Å.", "Another structure of this formula, one built by analogy with a form of LiUI₆, in space group C2, lies 1 meV per atom below the crystal, which counts as a tie, and has nearly the same volume.", "No moments survive from a start with parallel spins.", "The band gap is direct, at a point near k = (0.6, 0, −0.59). The conduction bands are as low at the zone-boundary point k = (0, 1, 0.5), to within 0.01 eV. Here k is in the reciprocal axes of the conventional cell."]}, "run_times": {"relaxation_and_ground_state": ["The learned potential PET-MAD, first guess at the structure, which DFT may not use (8 atoms): 14 s on 4 vCPUs (AMD EPYC).", "r²SCAN+rVV10 single point, 3 runs (8 atoms): from 6 s (3×3×3 k-mesh) to 13 s (36 k-points, spin-polarised) on 4 vCPUs (Intel Xeon), summing to 31 s.", "r²SCAN+rVV10 relaxation, 3 runs (8 atoms): from 14 s (3×3×3 k-mesh, 6 steps) to 19 s (36 k-points, 7 steps) on 4 vCPUs (Intel Xeon), summing to 48 s.", "r²SCAN+rVV10 relaxation (8 atoms, 180 k-points, 2 steps): 11 s on 16 vCPUs (Intel Xeon).", "r²SCAN+rVV10 single point with band energies (8 atoms, 32 k-points, bands at 70 k-points): 9 s on 16 vCPUs (Intel Xeon).", "r²SCAN+rVV10 single point with band energies, 2 runs (8 atoms, 32 k-points): 11 s (bands at 24 k-points) and 13 s (bands at 34 k-points) on 4 vCPUs (Intel Xeon).", "r²SCAN+rVV10+SOC single point with band energies, 2 runs (8 atoms, 3×3×3 k-mesh): 5 s (with a search for the band edges over many further k-points) and 7 s (bands at 12 k-points) on 16 vCPUs (Intel Xeon).", "Together these used 16 vCPU-minutes."]}}